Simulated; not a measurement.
{"formula": "RaFe2Se4", "space_group": "I4/m", "property": "magnetic ground state among collinear orders", "method": {"name": "r²SCAN+rVV10", "program": "dft", "known_error": "On insulators without a U in our tests, it told rightly whether a magnet has a net moment or is an antiferromagnet in 124 of 135, missed measured ordered moments by 0.4 μB on average, and gave an order to 9 of 22 that really have none."}, "notes": ["The moments are spins alone, and a site's is that within a sphere whose radius is about 0.4 of its atom's shortest bond.", "The values with spin–orbit coupling rest on a further run, with no atom moved and the spins started along c. All the others leave it out.", "Nearly all the compounds of Ra from which the hull is built are copies of like elements' compounds, so a missing competing phase is likelier than usual.", "Without a U, the gap in r²SCAN+rVV10 of a compound with moments on an open d shell can be several times too narrow."], "caution": "Some of these results are doubtful; see the notes after them.", "structure": {"cell": {"a": 8.109, "c": 5.511}, "sites": [["Ra", "2a", 0, 0, 0], ["Fe", "4d", 0, 0.5, 0.25], ["Se", "8h", 0.2029, 0.383, 0]], "relaxed_in": "r²SCAN+rVV10", "starting_structure": "a calculated one, made by putting other elements into a structure from the Materials Project or the Crystallography Open Database, with its cell estimated from like compounds, by learned potentials and a fit to DFT's volumes"}, "values": {"magnetic_order": "antiferromagnetic", "kind_of_order_is_decided_in_this_method": true, "net_moment_μB_per_formula_unit": 0.0, "site_moments_μB": {"Fe": [3.24, -3.24]}, "with_spin_orbit": {"sizes_of_spin_moments_μB": {"Fe": 3.23}}, "without_it_on_the_same_k_points": {"sizes_of_spin_moments_μB": {"Fe": 3.24}}, "list_of_orders": [{"order": "the ground state's order (spins opposed in all of the Fe–Fe pairs at 2.66 Å and all at 5.77 Å)", "energy_meV_per_magnetic_atom": -462}, {"order": "spins opposed in all of the Fe–Fe pairs at 2.66 Å and half at 5.77 Å", "energy_meV_per_magnetic_atom": -455}, {"order": "spins opposed in all of the Fe–Fe pairs at 2.66 Å and none at 5.77 Å", "energy_meV_per_magnetic_atom": -449}, {"order": "spins opposed in half of the Fe–Fe pairs at 2.66 Å and half at 5.77 Å", "energy_meV_per_magnetic_atom": -179}, {"order": "parallel spins", "energy_meV_per_magnetic_atom": 0}]}, "ground_state": {"method": "r²SCAN+rVV10", "program": "dft", "energy_above_hull_meV_per_atom": 0}, "notes_on_the_results": {"notes": ["By their coarse meshes of k-points, the list's energies can be several meV off.", "Spins are opposed in all of the Fe–Fe pairs at 2.76 Å. The spins form alternating (101) layers, 2.3 Å apart.", "This is the lowest state found from 11 collinear starts. The list's distances and energies, per Fe, are from rougher runs with fewer k-points, on the structure relaxed from parallel spins. With the two compared states relaxed and with the full k-points, this state lies 488 meV per Fe below parallel spins. The list leaves out further states, from −175 up. In the list, the states at −179 and 0 are metals.", "Parallel spins stay a metal, where this order has a gap. They may have missed a filling of the orbitals that would give them one too, so the difference between the two may not be a coupling of the spins."]}}